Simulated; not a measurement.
{"formula": "CuMn2O4", "space_group": "I4_1/amd", "property": "magnetic ground state among collinear orders", "method": {"name": "r²SCAN", "program": "dft", "known_error": "On oxides and halides that come out as metals without a U in our tests, it told rightly whether a magnet has a net moment or is an antiferromagnet in 25 of 44, and gave moments to 32 of 38 that have no magnetic order. Its competing phases and elements may have used any of our builds. Put on one zero, their energies agreed within 0.13 meV per atom in nine of ten, but about one magnetic run in fifty ended in another state."}, "notes": ["The moments are spins alone, and a site's is that within a sphere whose radius is about 0.4 of its atom's shortest bond.", "r²SCAN binds monovalent Cu in oxides too weakly against divalent Cu and the metal, by about 0.1 eV for each Cu atom in our test against measurement. So it makes Cu₂O unstable against CuO and Cu, though the real one is stable.", "Plain r²SCAN's moments in the antiferromagnetic metals that we tested were about right where the measured ones are large, but 1 to 2 μB too high where those are about 2 μB or less. Plain r²SCAN also gives moments, small or large, to many metals that have no magnetic order.", "Without a U, r²SCAN can turn an insulating oxide or halide with moments into a metal."], "caution": "Some of these results are doubtful; see the notes after them.", "structure": {"origin_choice": 2, "cell": {"a": 5.987, "c": 7.997}, "sites": [["Cu", "4a", 0, 0.75, 0.125], ["Mn", "8d", 0, 0, 0.5], ["O", "16h", 0, 0.0272, 0.262]], "relaxed_in": "r²SCAN", "starting_structure": "a calculated one from the Materials Project"}, "values": {"magnetic_order": "antiferromagnetic", "kind_of_order_is_decided_in_this_method": true, "net_moment_μB_per_formula_unit": 0.0, "site_moments_μB": {"Mn": [2.98, -2.98]}, "list_of_orders_from_another_structure_or_filling": [{"order": "parallel spins on Mn with Cu opposed", "energy_meV_per_magnetic_atom": 0}, {"order": "the ground state's order (spins opposed in 2/3 of the Mn–Mn pairs at 2.95 Å and 2/3 at 5.11 Å)", "energy_meV_per_magnetic_atom": 11.9}, {"order": "spins opposed in 1/3 of the Mn–Mn pairs at 2.95 Å and 2/3 at 5.11 Å", "energy_meV_per_magnetic_atom": 42}, {"order": "spins opposed in 2/3 of the Mn–Mn pairs at 2.95 Å and 1/3 at 5.11 Å", "energy_meV_per_magnetic_atom": 52}]}, "ground_state": {"method": "r²SCAN", "program": "dft", "energy_above_hull_meV_per_atom": 28}, "notes_on_the_results": {"notes": ["By their coarse meshes of k-points, the list's energies can be several meV off.", "The runs in the list of orders had another structure, spin state or filling of the orbitals than the ground state, so their energies don't measure the coupling of its spins.", "In r²SCAN+U the crystal comes out ferrimagnetic instead.", "The crystal's relaxation began in space group Fd-3m with 14 atoms in the primitive cell, and didn't keep that symmetry.", "Another structure of this formula, one from the Materials Project in space group Imma, lies 15 meV per atom below the crystal.", "Spins are opposed in all of the Mn–Mn pairs at 2.91 Å and in none at 2.99 Å. The spins form alternating (001) layers, 2.0 Å apart. In the usual cubic axes of the undistorted crystal, they are (100) layers.", "This is the lowest state found from 15 collinear starts. The list's distances and energies, per Mn, are from rougher runs with fewer k-points, on the structure to which parallel spins first relaxed. With the two compared states relaxed and with the full k-points, this state lies 7.9 meV per Mn below the state whose large Mn spins are parallel.", "This order ends lower than in the list, after a relaxation that strains the crystal by up to 4.2%.", "Parallel spins gain 34 meV per Mn on leaving the crystal's symmetry, under which the electrons share a degenerate level's orbitals equally. That comes from filling some of those orbitals rather than others, together with the distortion, and mostly from the filling if the atoms hardly move. The comparison of the orders allows for it."]}}